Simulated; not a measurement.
{"formula": "ZrGeMoO6", "space_group": "P4_2nm", "property": "band gap and magnetic moments under pressure", "method": {"name": "r²SCAN+U (U = 2.7 eV on Mo), from cells of slightly less and more volume with the shape and atoms relaxed, at 0 K", "program": "dft", "known_error": "In our tests of r²SCAN on nine mostly stiff crystals without moments, the gap's dE/d ln V was on average 1.0 eV from the measured one and its dE/dP 7 meV per GPa, though a soft crystal's error per GPa can be many times that, and those tests say nothing of a magnet's slopes."}, "notes": ["The remaining notes are on the crystal's structure and ground state.", "The gap in r²SCAN+U may be too narrow, but a U on Mo or W can also open a gap in a crystal that is really a metal.", "r²SCAN+U can choose the wrong magnetic order, or give one to a crystal that really has none."], "caution": "Some of these results are doubtful; see the notes after them.", "values": {"gap_slope_with_pressure_meV_per_GPa": 0.8, "gap_slope_with_log_volume_eV": -0.19, "least_direct_gap_slope_with_log_volume_eV": -0.28, "log_moment_slope_with_log_volume": 0.24, "hydrostatic_bulk_modulus_GPa": 235}, "structure": {"cell": {"a": 4.662, "c": 9.286}, "sites": [["Zr", "2a", 0, 0, 0], ["Ge", "2a", 0, 0, 0.3377], ["Mo", "2a", 0, 0, 0.6719], ["O", "4c", 0.1856, 0.1856, 0.4945], ["O", "4c", 0.1943, 0.1943, 0.1827], ["O", "4c", 0.2125, 0.2125, 0.8356]], "relaxed_in": "r²SCAN+U (U = 2.7 eV on Mo)", "starting_structure": "a calculated one from the Alexandria database"}, "ground_state": {"method": "r²SCAN+U", "program": "dft", "energy_above_hull_meV_per_atom": 95, "band_gap_eV": 1.5, "magnetic_order": "antiferromagnetic"}, "notes_on_the_results": {"notes": ["With 2% less and more volume (steps of 0.02 in ln V), and the shape and atoms relaxed, in the same magnetic order, the pressure changes by +4.93 and −4.48 GPa, which is a bulk modulus of 235 GPa. Each 1% of volume changes a by 0.38% and c by 0.24%.", "The r²SCAN+U gap changes by +2 meV when squeezed and by −5 meV when stretched, so dE/d ln V is −0.19 eV and dE/dP is 0.8 meV per GPa. The two sides differ, so that slope is rough.", "The least direct gap changes by +4 meV when squeezed and by −7 meV when stretched, so its dE/d ln V is −0.28 eV and its dE/dP is 1.2 meV per GPa.", "The integral of the spin density's size, which is 0.24 μB per atom, changes by −0.47% when squeezed and by +0.48% when stretched, so d ln m/d ln V is 0.24.", "A small strain leads to a lower energy, so the structure may be unstable, and these results are for it with its symmetry kept.", "A slope of under 1 eV in the volume is within the method's error, so even its sign is unsure."]}, "run_times": {"this_property": ["r²SCAN+U relaxation in a fixed cell, 5 runs (36 atoms, 100 k-points, spin-polarised): from 29 s (2 steps) to 67 s (5 steps) on 16 vCPUs (AMD EPYC), summing to 4.2 min.", "r²SCAN+U single point with band energies, 3 runs (36 atoms, 100 k-points, bands at 33 k-points, spin-polarised): 42 to 43 s each on 16 vCPUs (AMD EPYC), summing to 2.1 min.", "Together these used 1.7 vCPU-hours."]}}